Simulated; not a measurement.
{"formula": "C10H22N2O", "space_group": "C2/c", "property": "spin–orbit splittings at the band edges", "method": {"name": "r²SCAN with spin–orbit coupling", "program": "dft", "known_error": "In our tests on 11 semiconductors with no atom heavier than tellurium, r²SCAN's split-off energies were typically 5% under the measured ones (in Carrier and Wei, arXiv:cond-mat/0403409), while its gaps are usually too narrow, and its spin splittings have had only one test against measurement (Sakano et al., arXiv:1205.3005)."}, "notes": ["The bands, and so the gap, were made self-consistent with spin–orbit coupling, with no atom moved.", "The crystal has an inversion, which with time reversal keeps every level twofold, so no band's spins are split.", "Coordinates of k are in the reciprocal axes of the conventional cell.", "The remaining notes are on the crystal's structure and ground state.", "In a crystal of molecules, the gap in r²SCAN+rVV10 was typically 35 to 45% narrower than by G₀W₀ in our tests."], "values": {"r²SCAN_gap_without_the_coupling_eV": 5.33, "r²SCAN_gap_with_the_coupling_eV": 5.33, "valence_top_at": "near k = (0, 0.5, 0)", "conduction_bottom_at": "Γ", "valence_spin_splitting_meV": 0, "valence_spin_splitting_coefficient_α_eV_Å": 0, "conduction_spin_splitting_meV": 0, "conduction_spin_splitting_coefficient_α_eV_Å": 0}, "structure": {"cell": {"a": 15.426, "b": 4.912, "c": 13.588, "beta": 91.56}, "sites": [["C", "8f", 0.0172, 0.3736, 0.0268], ["C", "8f", 0.1129, 0.4076, 0.0532], ["C", "8f", 0.1251, 0.277, 0.4085], ["C", "8f", 0.1638, 0.477, 0.962], ["C", "8f", 0.1721, 0.2138, 0.3147], ["H", "8f", 0.0165, 0.3566, 0.8026], ["H", "8f", 0.0092, 0.2019, 0.9745], ["H", "8f", 0.0081, 0.1729, 0.3449], ["H", "8f", 0.1191, 0.4271, 0.6073], ["H", "8f", 0.1306, 0.1013, 0.4591], ["H", "8f", 0.1382, 0.2231, 0.0892], ["H", "8f", 0.143, 0.0392, 0.2764], ["H", "8f", 0.1633, 0.305, 0.9105], ["H", "8f", 0.1686, 0.3895, 0.2655], ["H", "8f", 0.2403, 0.1693, 0.3311], ["H", "8f", 0.2317, 0.4818, 0.482], ["O", "4e", 0, 0.7733, 0.25], ["N", "8f", 0.0332, 0.3311, 0.3851]], "relaxed_in": "r²SCAN+rVV10", "starting_structure": "a measured one from the Crystallography Open Database"}, "ground_state": {"method": "r²SCAN+rVV10", "program": "dft", "energy_above_hull_meV_per_atom": 65, "magnetic_order": "none"}, "notes_on_the_results": {"notes": ["Without the coupling, neither edge is a threefold level that lies clear of the other bands, so no split-off energy is given.", "The remaining notes are on the crystal's structure and ground state.", "Its volume ends 7% smaller than in the measured structure from which it began. The calculation leaves out thermal and zero-point expansion."]}, "run_times": {"this_property": ["r²SCAN single point, 2 runs (70 atoms): 7 s (24 k-points) and 9 s (80 k-points) on 16 vCPUs (AMD EPYC).", "r²SCAN single point with band energies, 2 runs (70 atoms, 24 k-points): 7 s (bands at 14 k-points) and 12 s (bands at 35 k-points) on 16 vCPUs (AMD EPYC).", "r²SCAN+SOC single point with band energies (70 atoms, 24 k-points, with a search for the band edges over many further k-points): 17 s on 16 vCPUs (AMD EPYC).", "Together these used 14 vCPU-minutes."]}}